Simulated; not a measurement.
{"formula": "TiVMoMn", "space_group": "F-43m", "property": "Bader charges", "method": {"name": "r²SCAN, with Bader's analysis of the density", "program": "our DFT code", "known_error": "In our tests on over 100 crystals, our DFT code's and VASP's mean charges of an element differed by 0.01 e in the median, and by about 0.3 e at most, in perchlorates, where our DFT code's match a calculation with all the electrons."}, "notes": ["A Bader charge is not an oxidation state: in a salt it's usually smaller, and in an alloy it also counts how the atoms share the space.", "Our own script averages the atoms' charges, and gives any maximum of the density on a bond between two like atoms of a non-metal or metalloid to those atoms.", "Electrons between the atoms, as in an electride, count as an atom's unless the density has a maximum there.", "The remaining notes are on the crystal's structure and ground state.", "r²SCAN can give a metal moments that are too large, or that the real one lacks, and can choose the wrong order."], "values": {"mean_charges_e": {"Ti": 1.13, "V": 0.56, "Mo": -1.07, "Mn": -0.62}, "mean_basin_volumes_Å3": {"Ti": 10.2, "V": 11.8, "Mo": 20.1, "Mn": 15.5}}, "structure": {"cell": {"a": 6.134}, "sites": [["Ti", "4a", 0, 0, 0], ["V", "4b", 0.5, 0.5, 0.5], ["Mo", "4c", 0.25, 0.25, 0.25], ["Mn", "4d", 0.75, 0.75, 0.75]], "relaxed_in": "r²SCAN", "starting_structure": "a calculated one from the Alexandria database"}, "ground_state": {"method": "r²SCAN", "program": "our DFT code", "energy_above_hull_meV_per_atom": 70, "magnetic_order": "ferrimagnetic"}, "run_times": {"this_property": ["Our DFT code, r²SCAN single point with Bader charges (4 atoms, 15×15×15 k-mesh, spin-polarised): 87 s on 4 vCPUs (Intel Xeon)."]}}